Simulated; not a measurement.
{"series": "Capture at the levels of Cl_O–Ga_Al in α-Al₂O₃", "what_changes": "the charge", "about": "These values are gathered from the members' own records, and the series may have further members that aren't given here. A pair of members is compared in the methods that have both. The methods disagree on it if two put it in opposite orders, each by more than any stated margin, and it's otherwise too close to tell if one is within that margin. Signs are counted likewise. A percentage is null where the mean size is within the margin. Agreement between methods doesn't show that they're right.", "quantities": [{"quantity": "the level above the valence band, in eV", "methods_and_checks": ["DFT, in supercells of 120 to 224 sites, with the screened hybrid HSE06, r²SCAN with 1/ε∞ of exact exchange (DD-r²SCAN), the middle-range hybrid HISS and plain r²SCAN. Each has its own band edges and its own curves, along the line between the two charges' minima. A small v is a vacancy. HSE06's levels passed their lab check, missing 55 measured ones, mostly in Si, Ge and GaN, by 0.13 eV on average (10% of the gap), while HISS's and r²SCAN's failed it. HSE06's differences within a host missed by 0.14 eV, nearly their own mean size, its only three in oxides were about 0.4 eV too shallow, and no gate oxide or silicon nitride was checked."], "members": [{"member": "(+1/0)", "note": "0 is never the stable charge.", "HSE06": 6.82, "DD-r²SCAN": 8.06, "HISS": 7.64, "r²SCAN": 5.99}, {"member": "(0/-1)", "note": "0 is never the stable charge.", "HSE06": 6.41, "DD-r²SCAN": 7.65, "HISS": 7.15, "r²SCAN": 5.67}], "agreement": {"margin": 0.03, "all methods": {"on_each_member's_sign": {"agree": 2, "disagree": 0}, "on_each_pair's_order": {"disagree": 0}}, "DD-r²SCAN against HSE06": {"on_each_member's_sign": {"agree": 2, "disagree": 0}, "on_each_pair's_order": {"disagree": 0}, "mean_difference": 1.24, "mean_absolute_difference_as_percent_of_the_mean_size": 18.7, "mean_absolute_difference_in_changes_between_members_as_percent_of_their_mean_size": 0.0}, "HISS against HSE06": {"on_each_member's_sign": {"agree": 2, "disagree": 0}, "on_each_pair's_order": {"disagree": 0}, "mean_difference": 0.78, "mean_absolute_difference_as_percent_of_the_mean_size": 11.8, "mean_absolute_difference_in_changes_between_members_as_percent_of_their_mean_size": 19.5}, "r²SCAN against HSE06": {"on_each_member's_sign": {"agree": 2, "disagree": 0}, "on_each_pair's_order": {"disagree": 0}, "mean_difference": -0.785, "mean_absolute_difference_as_percent_of_the_mean_size": 11.9, "mean_absolute_difference_in_changes_between_members_as_percent_of_their_mean_size": 22.0}}}, {"quantity": "the mean of the two charges' relaxation energies, in eV", "methods_and_checks": ["DFT, in supercells of 120 to 224 sites, with the screened hybrid HSE06, r²SCAN with 1/ε∞ of exact exchange (DD-r²SCAN), the middle-range hybrid HISS and plain r²SCAN. Each has its own band edges and its own curves, along the line between the two charges' minima. A small v is a vacancy. These missed their lab check: 20 in HSE06, mostly in GaN, were too large by 0.17 eV on average (53% of their mean), as an offset and not a factor, though changes within a host were good to 28%."], "members": [{"member": "(+1/0)", "note": "0 is never the stable charge. HSE06's, DD-r²SCAN's and r²SCAN's rest on an extended curve.", "HSE06": 1.79, "DD-r²SCAN": 1.98, "HISS": 1.95, "r²SCAN": 1.69}, {"member": "(0/-1)", "note": "0 is never the stable charge.", "HSE06": 1.56, "DD-r²SCAN": 1.66, "HISS": 1.7, "r²SCAN": 1.49}], "agreement": {"margin": 0.03, "all methods": {"on_each_member's_sign": {"agree": 2, "disagree": 0}, "on_each_pair's_order": {"disagree": 0}}, "DD-r²SCAN against HSE06": {"on_each_member's_sign": {"agree": 2, "disagree": 0}, "on_each_pair's_order": {"disagree": 0}, "mean_difference": 0.145, "mean_absolute_difference_as_percent_of_the_mean_size": 8.7, "mean_absolute_difference_in_changes_between_members_as_percent_of_their_mean_size": 39.1}, "HISS against HSE06": {"on_each_member's_sign": {"agree": 2, "disagree": 0}, "on_each_pair's_order": {"disagree": 0}, "mean_difference": 0.15, "mean_absolute_difference_as_percent_of_the_mean_size": 9.0, "mean_absolute_difference_in_changes_between_members_as_percent_of_their_mean_size": 8.7}, "r²SCAN against HSE06": {"on_each_member's_sign": {"agree": 2, "disagree": 0}, "on_each_pair's_order": {"disagree": 0}, "mean_difference": -0.085, "mean_absolute_difference_as_percent_of_the_mean_size": 5.1, "mean_absolute_difference_in_changes_between_members_as_percent_of_their_mean_size": 13.0}}}, {"quantity": "the classical barrier to capturing an electron, in eV, where the level is in the gap and the curves give one under 2.5", "methods_and_checks": ["DFT, in supercells of 120 to 224 sites, with the screened hybrid HSE06, r²SCAN with 1/ε∞ of exact exchange (DD-r²SCAN), the middle-range hybrid HISS and plain r²SCAN. Each has its own band edges and its own curves, along the line between the two charges' minima. A small v is a vacancy. These missed their lab check: half of 16 in HSE06 were 0.12 to 2.3 eV where the measured activation energy is under 0.09, so a high one doesn't show that the real capture is slow."], "members": [{"member": "(+1/0)", "note": "0 is never the stable charge. HSE06's, DD-r²SCAN's and r²SCAN's rest on an extended curve.", "HSE06": 0.02, "DD-r²SCAN": 0.01, "HISS": 0.0, "r²SCAN": 0.03}, {"member": "(0/-1)", "note": "0 is never the stable charge.", "HSE06": 0.0, "HISS": 0.05, "r²SCAN": 0.0}]}]}